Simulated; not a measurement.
{"formula": "LaP", "space_group": "Fm-3m", "property": "point defect", "of": {"defect": "Tb on La's site"}, "method": {"name": "HSE06 supercell at one k-point, with the atoms held where r²SCAN+rVV10 left them after a search in PBEsol, and corrected for its size, with the 4f electrons of Tb held in the core, as many as Tb³⁺ has", "program": "VASP 6.6.1, with our DFT code for the band gap and the permittivities, and pydefect 0.10.1 for the correction", "known_error": "This sort of defect wasn't checked systematically, but donors' levels deeper than 0.1 eV were 0.3 eV from measured ones on average, and anion vacancies' 0.5 eV; any level at which the 4f shell of Tb gains or loses an electron is missing, and so is any charge that needs one; those tests had no host whose gap r²SCAN closes."}, "notes": ["VASP then ran HSE06 on one of the defect's structures and on the perfect cell, with the atoms held. Those are the states that were stable in r²SCAN or might become so, and the hybrid hasn't tested any other charge. The valence-band top is the perfect cell's highest level, moved by r²SCAN's step from its k-point to the true top, and the gap of 0.1 eV is HSE06's by our DFT code.", "An electron that might trap itself beside it wasn't sought. Only the nearest neighbours are listed, so longer bonds may be left out."], "caution": "Some of these results are doubtful; see the notes after them.", "values": {"host_band_gap_eV": 0.13, "stable_charges": [0], "transition_levels": []}, "structure": {"cell": {"a": 6.05}, "sites": [["La", "4a", 0, 0, 0], ["P", "4b", 0.5, 0.5, 0.5]], "relaxed_in": "r²SCAN+rVV10", "starting_structure": "a measured one from the Crystallography Open Database"}, "ground_state": {"method": "r²SCAN+rVV10", "program": "our DFT code", "energy_above_hull_meV_per_atom": 0, "magnetic_order": "none"}, "notes_on_the_results": {"notes": ["Charges from +2 to −2 were calculated, in a supercell of 54 atoms whose images lie 12.8 Å apart. There, at one mean-value k-point, away from Γ, VASP relaxed 14 defect structures with PBEsol, and then, with r²SCAN+rVV10, the best at each charge that the defect held. A relaxation stops, often at its first step in the second functional, once it is predicted to gain under 4 meV more in the first or 8 meV in the second, and that gain is counted. One that runs out of steps may have up to 50 meV left. The size correction (after Kumagai and Oba) uses a static permittivity of 58. Across a direct gap of only 0.32 eV that permittivity may be too large, and so the correction too small. It may also be unconverged.", "The defect is neutral at every Fermi level, with no level found in the gap. No positive state was found to be stable in the gap. No negative state was found to be stable in the gap.", "Counting from the valence-band top, the study from r²SCAN+rVV10's energies, in the same gap, has no level in the gap.", "At a charge of 0, it has 6 P at 2.95 Å, where La had 6 P at 3.03 Å.", "The 4f electrons of Tb are held in the core, so any band edge, level or trapping that they would bring is left out. Much of the conduction-band bottom lies on La, whose 4f levels r²SCAN+rVV10 misplaces, so the defect's levels are less sure than usual.", "In r²SCAN+rVV10 the crystal's bands meet or nearly do, so its step to the valence-band top is rough.", "The remaining notes are on the crystal's structure and ground state.", "The ground state's bands, in r²SCAN+rVV10, touch or overlap only slightly, and that functional can close a real gap."]}, "run_times": {"this_property": ["Our DFT code, r²SCAN single point, 2 runs (2 atoms): 4 s (6×6×6 k-mesh) and 7 s (16×16×16 k-mesh) on 4 vCPUs (AMD EPYC).", "Our DFT code, r²SCAN single point with band energies, 4 runs (2 atoms): from 4 s (9×9×9 k-mesh, bands at 3 k-points) to 6 s (9×9×9 k-mesh, bands at 132 k-points) on 4 vCPUs (AMD EPYC), summing to 20 s.", "Our DFT code, HSE06 single point with band energies, 4 runs (2 atoms, 7×7×7 k-mesh): from 13 s (bands at 2 k-points) to 34 s (bands at 6 k-points) on 16 vCPUs (AMD EPYC), summing to 84 s.", "Our DFT code, r²SCAN DFPT Γ-point phonons, permittivity and Born charges with their ground state (2 atoms, 9×9×9 k-mesh, 14×14×14 k-mesh for the density and further k-points of its own for the field's response): 19 s on 4 vCPUs (AMD EPYC).", "pydefect, finite-size charge corrections, 13 runs: 2 s each on 4 vCPUs, summing to 26 s.", "Its runs, timed or not, include those on the perfect crystal, and the semilocal search for the defect's structures."]}}